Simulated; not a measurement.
{"formula": "Na4BaBr6", "space_group": "Cmcm", "property": "orbital make-up of the electronic states", "method": {"name": "r²SCAN+rVV10, with Löwdin's projections of the states", "program": "our DFT code", "known_error": "In our tests on 61 crystals, our DFT code and VASP agreed within 0.05 eV on a centre and 1 point on a share nine times in ten, but another choice of orbitals often changes a share by 10 to 60% of itself, and typically moves a centre by 0.1 eV, or by 0.3 for an early metal's d and 0.7 for a metal's p."}, "notes": ["Our DFT code projects the states on free atoms' orbitals, made orthogonal by Löwdin's method, and our own script averages over energy, so counts and shares are approximate.", "A shell's centre is the mean energy of the middle 80% of its filled states, over all its element's atoms, and its marks are the means around their 10% and 90% points. Its count includes its share of the bonds, so a formally empty shell has one too.", "Energies are from the valence-band top, and states are counted down to −17 eV. A shell may have gaps between its marks, so its centre is a mean and needn't be a level. Weight in a distant band can pull a mark far out, and the centre too.", "The shares of the highest filled and the lowest empty state are means over any states that are degenerate with them. Those within 0.3 eV can differ, since a flatter band nearby can outweigh that state.", "The rest of the states lies in shells that aren't named, such as most elements' outer s, or in no orbital, as between the atoms. Most metals' empty p shells aren't projected on, so their neighbours' counts and shares take in part of that weight.", "The empty d shell of Ba is projected on for the shares, and not for the counts.", "The d shell of Ba is wide enough to take in part of the neighbours' states, so its weight in the filled states can be too high.", "These states are calculated without spin–orbit coupling, which would split Ba 5p and Br 4p.", "The remaining notes are on the crystal's structure and ground state.", "The gap of a halide in r²SCAN+rVV10 is typically 25 to 35% too narrow, by our tests."], "values": {"filled_shells": {"Ba 5p": {"electrons_per_atom": 6.0, "centre_eV": -11.11, "lower_mark_eV": -11.6, "upper_mark_eV": -11.0}, "Br 4p": {"electrons_per_atom": 5.8, "centre_eV": -1.0, "lower_mark_eV": -1.9, "upper_mark_eV": -0.3}}, "shares_within_0.3_eV_of_the_valence_band_top_percent": {"Br 4p": 99, "the rest": 1}, "shares_within_0.3_eV_of_the_conduction_band_bottom_percent": {"Ba 5d": 81, "Br 4p": 7, "the rest": 12}, "shares_of_the_highest_filled_state_percent": {"Br 4p": 99}, "shares_of_the_lowest_empty_state_percent": {"Ba 5d": 82, "Br 4p": 6, "the rest": 12}}, "structure": {"cell": {"a": 4.317, "b": 13.681, "c": 21.107}, "sites": [["Na", "8f", 0, 0.0936, 0.1233], ["Na", "8f", 0, 0.3606, 0.0383], ["Ba", "4c", 0, 0.8392, 0.25], ["Br", "4a", 0, 0, 0], ["Br", "4c", 0, 0.1675, 0.25], ["Br", "8f", 0, 0.2686, 0.5885], ["Br", "8f", 0, 0.4534, 0.1603]], "relaxed_in": "r²SCAN+rVV10", "starting_structure": "a calculated one from the Alexandria database"}, "ground_state": {"method": "r²SCAN+rVV10", "program": "our DFT code", "energy_above_hull_meV_per_atom": 20, "magnetic_order": "none"}, "notes_on_the_results": {"notes": ["The highest energy at which Ba 5p holds most of the states is −10.89 eV, and the next band begins 8.60 eV above that."]}, "run_times": {"this_property": ["Our DFT code, r²SCAN+rVV10 single point with density of states, 2 runs (22 atoms, 108 k-points, 588-point k-mesh for the density of states): 94 s to 1.9 min each on 16 vCPUs (Intel Xeon).", "Of these, the runs added for the analysis of the shells (methods run: r²SCAN+rVV10) used 31 vCPU-minutes.", "Of these, the runs added for the analysis of the band edges (methods run: r²SCAN+rVV10) used 25 vCPU-minutes.", "A calculation may also rest on runs that weren't added for it."]}}